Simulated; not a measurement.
{"formula": "La3Re2O9", "space_group": "P-1", "property": "effective masses", "method": {"name": "r²SCAN without spin–orbit coupling or phonons, as the bare bands' conductivity masses, averaged over each edge's carriers at 300 K", "program": "The DFT code and BoltzTraP2 26.3.1"}, "notes": ["A carrier's mass is the harmonic mean over directions.", "The distance to the next band is the least at one k-point, among the states within 0.1 eV of the edge.", "A density-of-states mass gives the effective density of states at 300 K, and can lie under the conductivity mass where a band isn't parabolic.", "Values are capped at 50 mₑ. A heavier mass is only rough, and the interpolation's noise can make it far too light.", "Coordinates of k are in the reciprocal axes of the conventional cell."], "caution": "Some of these results are doubtful; see the notes after them.", "structure": {"cell": {"a": 5.674, "b": 6.87, "c": 11.158, "alpha": 77.57, "beta": 75.65, "gamma": 69.14}, "sites": [["La", "2i", 0.0043, 0.2229, 0.2691], ["La", "2i", 0.2244, 0.1632, 0.8824], ["La", "2i", 0.2819, 0.5944, 0.3811], ["Re", "2i", 0.3574, 0.1211, 0.5701], ["Re", "2i", 0.49, 0.6103, 0.9096], ["O", "2i", 0.068, 0.1145, 0.7099], ["O", "2i", 0.1175, 0.2518, 0.4608], ["O", "2i", 0.1476, 0.8103, 0.9356], ["O", "2i", 0.1806, 0.5098, 0.1884], ["O", "2i", 0.3029, 0.4152, 0.5904], ["O", "2i", 0.3602, 0.4797, 0.8162], ["O", "2i", 0.3723, 0.8221, 0.576], ["O", "2i", 0.3885, 0.1725, 0.0727], ["O", "2i", 0.416, 0.9402, 0.3144]], "relaxed_in": "r²SCAN", "starting_structure": "a measured one from the Crystallography Open Database"}, "values": {"electron_mass_mₑ": 3.6, "electron_masses_by_direction_mₑ": {"at 3° from a": 1.5, "at 11° from the normal to the ac plane": 9.2, "at 3° from the normal to the ab plane": 25}, "electron_density_of_states_mass_mₑ": 4.6, "effective_density_of_conduction_states_at_300_K_per_cm3": 2.5e+20, "conduction_bottom_at": "zone-boundary point k = (0, 0, 0.5)", "distance_to_the_next_conduction_band_eV": 0.25, "hole_mass_mₑ": 11, "hole_masses_by_direction_mₑ": {"at 10° from b": 4.9, "at 12° from a": 16, "at 4° from the normal to the ab plane": "over 50"}, "hole_density_of_states_mass_mₑ": 9.4, "effective_density_of_valence_states_at_300_K_per_cm3": 7.2e+20, "valence_top_at": "zone-boundary point k = (0.5, 0.5, 0.5)", "distance_to_the_next_valence_band_eV": 0.74}, "ground_state": {"method": "r²SCAN", "program": "dft", "energy_above_hull_meV_per_atom": 0, "magnetic_order": "none"}, "notes_on_the_results": {"notes": ["Holes, whose edge lies at the zone-boundary point k = (0.5, 0.5, 0.5): 4.89 mₑ at 10° from b, 16.2 at 12° from a and 110 at 4° from the normal to the ab plane, with a harmonic mean of 10.9. Their density-of-states mass, with all bands and valleys, is 9.36 mₑ. At the edge's own wavevector, the next band lies 1.05 eV lower. Among the states within 0.1 eV of the edge, that vertical distance falls to about 0.74 eV.", "The gap of these bands, 0.42 eV, is well under HSE06's with spin–orbit coupling, 1.22, so their edges may be other states than the real ones, or have other shapes.", "The remaining notes are on the crystal's structure and ground state.", "In r²SCAN, a gap as narrow as this crystal's is often half the real one, or less."], "on_the_method": {"known_error": "We have no test on bands as narrow as its electrons' and holes', whose masses depend strongly on the functional, and whose real carriers often hop as small polarons."}}, "run_times": {"this_property": ["r²SCAN single point with band energies, 6 runs (28 atoms, 72 k-points): from 17 s (bands at 1 k-point) to 1.7 min (bands at 320 k-points) on 16 vCPUs (AMD EPYC), summing to 6.1 min.", "BoltzTraP2, band interpolation and Boltzmann transport (28 atoms, 4 bands, 470 irreducible k-points): 8 s on 4 vCPUs (AMD EPYC).", "Together these used 98 vCPU-minutes."]}}